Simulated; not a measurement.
{"formula": "Sc2Se3", "space_group": "Fddd", "property": "point defect", "of": {"defect": "As on Se's site", "site": ["Se", "32h", 0.1198, 0.3722, 0.2066]}, "method": {"name": "HSE06 supercell at one k-point, with the atoms held where r²SCAN left them after a search in PBEsol, and corrected for its size", "program": "VASP 6.6.1, with our DFT code for the band gap and the permittivities, and pydefect 0.10.1 for the correction", "known_error": "Only two deep acceptors' levels were checked, which were 0.06 and 0.13 eV deeper than measured; it binds localised holes less deeply than our study in r²SCAN, by up to 2 eV in the widest gaps."}, "notes": ["VASP then ran HSE06 on six of the defect's structures and on the perfect cell, with the atoms held. Those are the states that were stable in r²SCAN or might become so, and the hybrid hasn't tested any other charge. The valence-band top is the perfect cell's highest level, moved by r²SCAN's step from its k-point to the true top, and the gap of 1.5 eV is HSE06's by our DFT code.", "Only the nearest neighbours are listed, so longer bonds may be left out."], "caution": "Some of these results are doubtful; see the notes after them.", "structure": {"origin_choice": 2, "cell": {"a": 7.724, "b": 10.88, "c": 23.077}, "sites": [["Sc", "16g", 0.125, 0.125, 0.042], ["Sc", "16g", 0.125, 0.125, 0.3762], ["Se", "16e", 0.3704, 0.125, 0.125], ["Se", "32h", 0.1198, 0.3722, 0.2066]], "relaxed_in": "r²SCAN", "starting_structure": "a calculated one from the Materials Project"}, "values": {"host_band_gap_eV": 1.46, "stable_charges": [3, 0, -1], "further_charges_may_be_stable": true, "transition_levels": [{"charges": "+3/0", "above_valence_band_eV": 0.13, "below_conduction_band_eV": 1.33}, {"charges": "0/-1", "above_valence_band_eV": 0.44, "below_conduction_band_eV": 1.02}]}, "ground_state": {"method": "r²SCAN", "program": "our DFT code", "energy_above_hull_meV_per_atom": 0, "magnetic_order": "none"}, "notes_on_the_results": {"notes": ["Charges from +3 to −1 were calculated, in a supercell of 60 atoms whose images lie 10.9 Å apart. There, at one mean-value k-point, away from Γ, VASP relaxed 17 defect structures with PBEsol, and then, with r²SCAN, the best at each charge that the defect held. A relaxation stops, often at its first step in the second functional, once it is predicted to gain under 4 meV more in the first or 8 meV in the second, and that gain is counted. One that runs out of steps may have up to 50 meV left. The size correction (after Kumagai and Oba) uses a static permittivity of 21 to 22 by axis. Of two sites it is on the one that is lowest at a charge of −1, by 0.07 eV in PBEsol. Its other charges were started only there, and on another site its levels may differ.", "As the Fermi level rises through the gap, the defect's charge goes from +3 to 0, then −1. (+3/0) lies 0.13 eV above the valence-band top and 1.33 eV below the conduction-band bottom. It takes more than one electron at once (negative U), and there the charge +2 lies 0.11 eV higher and +1 lies 0.14 eV higher. (0/−1) lies 0.44 eV above the valence-band top and 1.02 eV below the conduction-band bottom.", "Counting from the valence-band top, the study from r²SCAN's energies, in the same gap, has (0/−1) at 0.37 eV. That study's energy at a charge of 0 isn't plain r²SCAN's, whose self-interaction tends to spread a carrier. The trapped hole's energy is taken from its orbital, as calculated in the same structure without that carrier.", "At a charge of −1, it has 4 Sc at 2.63 to 2.66 Å, where Se had 4 Sc at 2.69 to 2.73 Å. At a charge of 0, with one unpaired electron and 51% of the atoms' spin on one As, it has 4 Sc at 2.70 to 2.73 Å, where Se had 4 Sc at 2.69 to 2.73 Å. At a charge of +3, it has 2 Se at 2.44 Å and 2 Sc at 2.60 to 2.84 Å, where Se had 4 Sc at 2.69 to 2.73 Å (of which 2 Sc are now 3.91 to 4.36 Å away), and lies 1.5 Å off the site, and one Sc atom has moved 1.0 Å away from the defect's site.", "With self-interaction taken out, the study in r²SCAN traps a hole 0.37 eV from the valence-band top, at a charge of 0. Methods can differ by half an eV or more on such a carrier, even on one structure.", "That near the valence-band top, and at so high a charge, (+3/0) may not lie in the gap at all, given the error of the correction for the cell's size.", "No starting structure put a second hole into the first one's distortion, so a state with two may lie lower than any here, which would deepen its level or add one.", "The remaining notes are on the crystal's structure and ground state.", "At its size, the gap in r²SCAN is typically 20 to 40% too narrow, by our tests, and can be under half the real one."]}, "run_times": {"this_property": ["Our DFT code, r²SCAN single point (20 atoms, 25 k-points): 17 s on 4 vCPUs (Intel Xeon Platinum 8488C).", "Our DFT code, HSE06 single point (20 atoms, 32 k-points): 48 min on 32 vCPUs (AMD EPYC).", "Our DFT code, r²SCAN single point with band energies (20 atoms, 63 k-points, bands at 4 k-points): 27 s on 4 vCPUs (AMD EPYC).", "Our DFT code, r²SCAN DFPT Γ-point phonons, permittivity and Born charges with their ground state (20 atoms, 48 k-points, further k-points of its own for the field's response): 8 s on one H100 GPU.", "pydefect, finite-size charge corrections, 27 runs: 2 to 4 s each on 4 vCPUs, summing to 75 s.", "Its runs, timed or not, include those on the perfect crystal, and the semilocal search for the defect's structures."]}}